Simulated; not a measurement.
{"formula": "FeCo2Sn3", "space_group": "Pmma", "property": "Raman spectrum", "method": {"name": "harmonic modes at Γ, from force constants by displacements in r²SCAN", "program": "The DFT code, with our own scripts for the modes and their symmetries", "known_error": "In our tests on 8 metals, half of 23 measured Raman lines were met within 2.1%, but three were 13 to 15% off."}, "notes": ["The lines' areas aren't calculated.", "Scattering by magnons is left out.", "The k-points can move a metal's low modes far: in our tests a denser mesh raised one by half in one metal, and made a large imaginary one real in another.", "Wavevectors q are in the reciprocal axes of the conventional cell.", "The values leave out spin–orbit coupling.", "The remaining notes are on the crystal's structure and ground state.", "r²SCAN puts the magnetic metals Cr, Fe and Co too low in energy beside many of their compounds, so one that has been made can seem unstable, most of all where that element is among its competing phases. r²SCAN puts grey tin, the reference for Sn, about 0.1 eV per atom too far below white tin, the metal (against the real difference in Mehl et al., arXiv:2010.07168). So a metal's formation energy can be about 0.1 eV too high for each Sn atom, as our fit to measured intermetallics also finds, with a wide scatter. That changes its energy above the hull only where elemental Sn is a competing phase.", "r²SCAN can give a metal moments that are too large, or that the real one lacks, and can choose the wrong order."], "caution": "Some of these results are doubtful; see the notes after them.", "values": {"lines_allowed_by_symmetry": 12, "strongest_line_cm-1": null, "strongest_line_percent_of_area": null, "strongest_line_efficiency_1e-9_per_cm_per_sr": null, "total_efficiency_1e-9_per_cm_per_sr": null, "lines": [{"frequency_cm-1": 81, "symmetry": "B3g", "kinetic_energy_and_motion": "Sn 97%"}, {"frequency_cm-1": 96, "symmetry": "B2g", "kinetic_energy_and_motion": "Sn 68%, Co 32%"}, {"frequency_cm-1": 107, "symmetry": "Ag", "kinetic_energy_and_motion": "Sn 95%"}, {"frequency_cm-1": 109, "symmetry": "B3g", "kinetic_energy_and_motion": "Co 51%, Sn 49%"}, {"frequency_cm-1": 151, "symmetry": "Ag", "kinetic_energy_and_motion": "Sn 100%"}, {"frequency_cm-1": 153, "symmetry": "B2g", "kinetic_energy_and_motion": "Sn 100%"}, {"frequency_cm-1": 158, "symmetry": "B3g", "kinetic_energy_and_motion": "Sn 96%"}, {"frequency_cm-1": 161, "symmetry": "Ag", "kinetic_energy_and_motion": "Sn 100%"}, {"frequency_cm-1": 167, "symmetry": "B2g", "kinetic_energy_and_motion": "Sn 100%"}, {"frequency_cm-1": 193, "symmetry": "Ag", "kinetic_energy_and_motion": "Co 95%"}, {"frequency_cm-1": 210, "symmetry": "B3g", "kinetic_energy_and_motion": "Sn 58%, Co 42%"}, {"frequency_cm-1": 217, "symmetry": "B2g", "kinetic_energy_and_motion": "Co 67%, Sn 33%"}], "optical_modes_by_where_symmetry_allows_them": {"Raman": "4Ag + 4B2g + 4B3g", "infrared": "7B1u + 5B2u + 7B3u", "neither Raman nor infrared": "2Au"}}, "structure": {"cell": {"a": 5.205, "b": 4.373, "c": 9.236}, "sites": [["Fe", "2a", 0, 0, 0], ["Co", "2c", 0, 0, 0.5], ["Co", "2e", 0.25, 0, 0.2432], ["Sn", "2e", 0.25, 0, 0.7427], ["Sn", "2f", 0.25, 0.5, 0.0876], ["Sn", "2f", 0.25, 0.5, 0.4153]], "relaxed_in": "r²SCAN", "starting_structure": "a calculated one, made by putting other elements into a structure from the Materials Project or the Crystallography Open Database and relaxing it with the learned potential PET-OMat"}, "ground_state": {"method": "r²SCAN", "program": "dft", "energy_above_hull_meV_per_atom": 141, "magnetic_order": "antiferromagnetic"}, "notes_on_the_results": {"notes": ["In r²SCAN the crystal has no gap, so any laser would be in resonance.", "Its harmonic spectrum, by frozen waves, has a mode of 81i cm⁻¹ at q = (1/3, 0, 0), so the crystal may distort at 0 K, and all of this is for the undistorted structure. r²SCAN can invent an imaginary mode in a magnetic metal: in our test it gave a stable ferromagnet (hcp Co) a large one, in two programs.", "The remaining notes are on the crystal's structure and ground state.", "Another structure of this formula, one from OQMD in space group Cmmm, lies 9 meV per atom below the crystal."]}, "run_times": {"this_property": ["r²SCAN finite-difference Γ-point phonons with their ground state (24 atoms, 224 k-points, spin-polarised): 4.6 h on 16 vCPUs (Intel Xeon)."]}}